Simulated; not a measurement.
{"formula": "MgCrV(PO4)2F2", "space_group": "P1", "property": "magnetocrystalline anisotropy and orbital moments", "method": {"name": "r²SCAN with spin–orbit coupling, in the projected form, by second variation, without the spins' canting", "program": "dft", "known_error": "Our tests hardly cover such a crystal, and so don't give its error. r²SCAN has no unique form for spins that can tilt. On 60 random magnets with small cells, in the DFT code but with older PAW data and coarser k-meshes, the spin–orbit part in its multicollinear form, which we trust less, differed from the projected form's by a median of 21%, and had the other sign for 6."}, "notes": ["These values belong to the calculated collinear order, which may well not be the real one, and another order would have others.", "The anisotropy is for 0 K, and includes the dipolar energy. We haven't tested the orbital moments against measurements.", "An element's sites are numbered as they come in the structure.", "The remaining notes are on the crystal's structure and ground state.", "In our tests on oxides, the gap in r²SCAN with a U missed measured ones by 0.5 eV on average, and was about as often too wide as too narrow.", "r²SCAN+U can choose the wrong magnetic order, or give one to a crystal that really has none."], "caution": "Some of these results are doubtful; see the notes after them.", "structure": {"cell": {"a": 5.166, "b": 5.325, "c": 7.233, "alpha": 107.34, "beta": 108.83, "gamma": 97.82}, "sites": [["Mg", "1a", 0, 0, 0], ["Cr", "1a", 0.2669, 0.6081, 0.6738], ["V", "1a", 0.2713, 0.6195, 0.1935], ["P", "1a", 0.5801, 0.2586, 0.9411], ["P", "1a", 0.9351, 0.9739, 0.422], ["O", "1a", 0.0242, 0.8369, 0.5816], ["O", "1a", 0.1062, 0.9259, 0.2744], ["O", "1a", 0.3585, 0.2667, 0.0442], ["O", "1a", 0.5359, 0.4222, 0.8007], ["O", "1a", 0.5786, 0.9569, 0.8346], ["O", "1a", 0.6272, 0.8459, 0.2657], ["O", "1a", 0.8893, 0.3612, 0.1059], ["O", "1a", 0.9704, 0.2751, 0.5273], ["F", "1a", 0.141, 0.6836, 0.9134], ["F", "1a", 0.3952, 0.548, 0.4525]], "relaxed_in": "r²SCAN+U (U = 1 eV on Cr and 1 eV on V)", "starting_structure": "a calculated one from the Materials Project"}, "values": {"anisotropy_constant_MJ_per_m3": 0.062, "anisotropy_energy_meV_per_magnetic_atom": 0.034, "easy_axis": "[1 0.14 −0.02]", "hard_axis": "[0.55 −0.11 1]", "direction_is_clear_of_the_known_error": false, "spin_magnetisation_T": 0.34, "orbital_moments_μB": {"spins along [1 0.14 −0.02]": {"Cr": -0.026, "V": -0.039}, "spins along [0.18 1 0.35]": {"Cr": -0.026, "V": -0.036}}}, "ground_state": {"method": "r²SCAN+U", "program": "dft", "energy_above_hull_meV_per_atom": 42, "magnetic_order": "ferromagnetic", "kind_of_order_is_decided_in_this_method": false}, "notes_on_the_results": {"notes": ["These values may be far off, even in sign, since it is an insulator whose V has 2 of one spin's d orbitals, and none of the other's, over 80% full.", "Spin–orbit coupling is added to the collinear state by second variation. In r²SCAN the spin moments within atomic spheres are Cr 2.36, V 1.48, F2 0.04 μB. This calculation leaves out the U, so its moments and gap differ from the ground state's. The magnetic atoms are taken to be those of Cr and V. Without spin–orbit coupling, and on a rough k-mesh, the gap is about 1.0 eV.", "The easiest direction comes out as [1 0.14 −0.02]. Spins along [0.18 1 0.35] cost 0.0336 meV per magnetic atom more, and along [0.55 −0.11 1], the hardest, 0.0870. The barrier between the first two is K = 0.062 MJ/m³, to within about 0.002 from the k-points and their smearing. K is less than semilocal functionals usually miss by in an insulator, so which direction is easier isn't settled.", "In meV per magnetic atom, the energy along [0.18 1 0.35] less that along [1 0.14 −0.02] is made of +0.0296 from spin–orbit coupling in second variation and +0.0040 from the dipolar fields between the atoms (without a sample's shape). Half the change in each element's spin–orbit energy is Mg +0.0000, Cr +0.0173, V +0.0097, P +0.0008, O +0.0021, F −0.0003. That splits what two elements cause together equally between them, and would add up to the first part if second order were exact.", "Orbital moments are means over a site's atoms, projected on orthogonalised (Löwdin) atomic orbitals, in second variation, and positive where parallel to the atom's spin.", "The anisotropy field 2|K|/M would be 0.46 T and the hardness 0.83, but no field, magnetic hardness or energy product is given as a value, since K's sign isn't settled.", "The dipolar part is summed over the spin density of the run without spin–orbit coupling. It leaves out each atom's field on itself, taking an atom to be all the points that lie nearest to it. With touching spheres as the atoms, it would be +0.0042 meV per magnetic atom, in place of +0.0040.", "In its projected form, r²SCAN sees the spin density only along the direction that is being tested, so a tilt of the spins away from that direction has no exchange field. Symmetry lets the spins cant when they lie along some of these directions. The projected form leaves out the energy of that canting, which can exceed the whole anisotropy, and reverse its sign. Second variation in the multicollinear form, which includes canting but can also give an ion a false anisotropy, above all one of spin ½, would make the whole energy along [0.18 1 0.35] less that along [1 0.14 −0.02] +0.0241 meV per magnetic atom, in place of +0.0336, and [−0.70 0.10 1] the easiest direction.", "The finest k-mesh has 480 points, with a smearing of 0.05 eV. The directions are compared by their free energies at that smearing. The PAW data and the cutoff, of 627 eV, are the defaults of the DFT code.", "The remaining notes are on the crystal's structure and ground state.", "The magnetic order is undecided, since the lowest states are too close to rank with confidence.", "The gap depends on the order: in r²SCAN+U and on the same k-points, another state, with opposed spins and no net moment, has a gap that is 0.06 eV wider."]}, "run_times": {"this_property": ["r²SCAN single point (15 atoms, 60 k-points, spin-polarised): 81 s on 4 vCPUs (Intel Xeon).", "NumPy and SciPy, dipolar sum over the spin density: 14 s on 4 vCPUs (Intel Xeon).", "r²SCAN single point with force-theorem magnetic anisotropy, continued from the converged state, 2 runs (15 atoms, 60 k-points, 480-point k-mesh for the non-self-consistent bands, spin-polarised): 7.5 to 8.2 min each on 4 vCPUs (Intel Xeon).", "Together these used 69 vCPU-minutes."]}}